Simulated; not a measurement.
{"formula": "Zn2FeCr3O8", "space_group": "R-3m", "property": "magnetic ground state among collinear orders", "method": {"name": "r²SCAN+U (U = 2.5 eV on Fe and 1 eV on Cr)", "program": "dft", "known_error": "On oxides and halides with a U in our tests, it told rightly whether a magnet has a net moment or is an antiferromagnet in 158 of 184, missed measured ordered moments by 0.3 μB on average, and gave an order to 10 of 11 that really have none. Its competing phases and elements may have used one too. Put on one zero, their energies agreed within 0.13 meV per atom in nine of ten, but about one magnetic run in fifty ended in another state."}, "notes": ["The moments are spins alone, and a site's is that within a sphere whose radius is about 0.4 of its atom's shortest bond.", "A label such as O2 counts that element's sites, in the structure's order.", "In our tests on oxides, the gap in r²SCAN with a U missed measured ones by 0.5 eV on average, and was about as often too wide as too narrow."], "caution": "Some of these results are doubtful; see the notes after them.", "values": {"magnetic_order": "antiferromagnetic", "kind_of_order_is_decided_in_this_method": true, "net_moment_μB_per_formula_unit": 0.0, "site_moments_μB": {"Fe": [3.99, -3.99], "Cr": [2.43, -2.43], "O2": [0.09, -0.09]}, "list_of_orders": [{"order": "the ground state's order (spins opposed in 2/3 of the Cr–Fe pairs at 2.96 Å and 1/3 of the Cr–Cr pairs at 5.13 Å)", "energy_meV_per_magnetic_atom": -32}, {"order": "spins opposed in 5/6 of the Cr–Fe pairs at 2.96 Å and half of the Cr–Cr pairs at 5.13 Å", "energy_meV_per_magnetic_atom": -31}, {"order": "Cr opposed to Fe (spins opposed in all of the Cr–Fe pairs at 2.96 Å and none of the Cr–Cr pairs at 5.13 Å)", "energy_meV_per_magnetic_atom": -30}, {"order": "parallel spins", "energy_meV_per_magnetic_atom": 0}]}, "structure": {"cell": {"a": 5.903, "c": 14.512}, "sites": [["Zn", "6c", 0, 0, 0.3755], ["Fe", "3a", 0, 0, 0], ["Cr", "9d", 0.5, 0, 0.5], ["O", "6c", 0, 0, 0.239], ["O", "18h", 0.1529, 0.8471, 0.0883]], "relaxed_in": "r²SCAN+U (U = 2.5 eV on Fe and 1 eV on Cr)", "starting_structure": "a calculated one from the Materials Project"}, "ground_state": {"method": "r²SCAN+U", "program": "dft", "energy_above_hull_meV_per_atom": 1}, "notes_on_the_results": {"notes": ["By their coarse meshes of k-points, the list's energies can be several meV off.", "Spins are opposed in 2/3 of the Cr–Cr pairs at 2.95 Å and in 2/3 of the Cr–Fe pairs at 2.96 Å.", "This is the lowest state found from 11 collinear starts. The list's distances and energies, per Fe or Cr atom, are from rougher runs with fewer k-points, on the structure relaxed from parallel spins. With the two compared states relaxed and with the full k-points, this state lies 34 meV per Fe or Cr atom below parallel spins. The list leaves out further states, from −28 up.", "In its magnetic order, a distortion strains the crystal by up to 0.2% and shifts atoms by up to 0.01 Å, which is averaged out in the structure that is given."]}}